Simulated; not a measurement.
{"material": "amorphous C₆₉H₁₃Si₁₁O₇ at 2.649 g/cm³", "nominal_atomic_percent": {"C": 69.0, "H": 13.0, "O": 7.0, "Si": 11.0}, "how_its_cells_were_made": "Learned potentials (NEPs) cooled 6 melts of about 108 atoms (starting temperature 4000 K) at 35 to 140 K/ps, at the stated density. Of several coolings of each, the amorphous one of lowest energy was annealed by the learned potential PET-MAD. The amorphous ones were 5 from NEP89. VASP, in r²SCAN+rVV10 without spin, then relaxed each glass's atoms at 0 K. Springs hindered gas molecules from forming while it was hot, and O from bonding to C or H. The density is an input. So fast a quench leaves far more dangling bonds than a real film has, and the composition may really crystallise or unmix.", "remarks": ["Some of these results are doubtful; see the notes after them."], "cell": "Number 1 of 5. One cell's values scatter about the glass's.", "atoms_in_the_cell": {"C": 76, "H": 14, "O": 8, "Si": 12}, "structure": {"method": "A learned potential's quench, last relaxed in r²SCAN+rVV10 by our DFT code.", "cubic_cell_side_angstrom": 9.556, "positions_angstrom": {"C": [[5.59, 7.52, 5.86], [8.21, 8.95, 0.17], [9.21, 8.79, 8.84], [4.6, 6.06, 2.62], [4.91, 7.24, 8.58], [1.91, 8.91, 6.98], [7.31, 1.54, 9.1], [1.08, 6.58, 8.4], [5.88, 0.12, 0.69], [7.15, 7.58, 6.18], [2.65, 7.21, 5.49], [9.4, 7.37, 3.2], [5.14, 7.27, 0.47], [5.8, 5.99, 7.99], [8.47, 3.38, 8.24], [8.07, 4.13, 9.37], [3.8, 3.8, 1.91], [6.59, 9.01, 7.98], [8.19, 2.01, 8.14], [9.15, 4.99, 0.44], [4.94, 4.62, 7.95], [8.95, 1.21, 7.27], [6.7, 2.32, 0.5], [0.53, 3.19, 6.44], [9.26, 3.96, 7.25], [6.99, 7.15, 3.2], [0.53, 8.65, 6.62], [6.76, 5.22, 5.75], [0.37, 1.8, 6.47], [4.61, 8.51, 6.55], [5.74, 6.37, 3.62], [6.95, 7.9, 2.02], [2.74, 3.82, 7.19], [4.82, 4.89, 1.69], [6.3, 6.38, 6.64], [6.19, 1.44, 1.65], [0.19, 7.37, 6.01], [4.41, 6.18, 1.12], [8.33, 7.01, 5.35], [3.37, 6.32, 3.34], [4.7, 0.08, 3.73], [2.06, 5.01, 0.46], [9.07, 5.33, 6.86], [4.49, 2.06, 8.1], [6.96, 3.7, 0.56], [6.34, 4.55, 1.63], [1.79, 3.92, 5.96], [5.89, 5.03, 4.49], [3.62, 5.03, 7.33], [2.04, 6.98, 1.47], [1.1, 6.99, 3.74], [3.66, 2.61, 7.02], [0.91, 5.39, 9.34], [0.21, 6.41, 7.22], [0.88, 8.05, 9.19], [2.97, 6.22, 0.58], [0.96, 7.73, 1.05], [5.17, 3.11, 7.3], [8.94, 9.24, 7.39], [8.16, 8.31, 1.42], [9.38, 7.82, 1.89], [7.01, 0.12, 9.25], [5.14, 3.89, 4.34], [3.06, 7.99, 6.64], [2.14, 6.7, 2.83], [3.64, 6.79, 4.61], [5.17, 8.59, 7.93], [4.11, 3.27, 3.37], [2.21, 3.84, 1.35], [7.53, 8.67, 7.09], [8.26, 5.5, 5.59], [8.2, 7.21, 3.9], [1.33, 7.05, 5.1], [3.26, 1.73, 5.81], [5.79, 8.26, 1.18], [5.01, 6.99, 4.71]], "H": [[6.69, 4.32, 6.36], [3.88, 8.97, 3.44], [0.34, 4.97, 3.22], [4.81, 4.36, 8.99], [6.66, 5.86, 8.65], [3.88, 5.34, 6.31], [6.82, 5.52, 1.57], [5.65, 9.15, 3.53], [4.2, 3.08, 1.17], [1.55, 4.95, 5.75], [8.72, 5.93, 0.83], [6.61, 4.15, 2.6], [2.14, 3.67, 8.07], [8.7, 4.9, 4.79]], "O": [[8.72, 0.69, 3.52], [3.31, 1.23, 1.62], [8.63, 3.0, 2.44], [1.68, 1.47, 8.99], [0.86, 1.11, 1.68], [1.61, 0.15, 4.25], [7.15, 2.33, 4.54], [1.32, 2.54, 3.69]], "Si": [[2.65, 2.99, 4.57], [2.19, 9.47, 8.73], [4.68, 0.58, 5.52], [4.48, 0.46, 8.94], [7.64, 1.84, 3.07], [0.71, 1.07, 3.28], [4.58, 1.54, 2.63], [0.26, 4.09, 2.07], [1.71, 0.77, 5.79], [5.83, 2.56, 5.57], [3.07, 6.59, 8.22], [2.03, 1.99, 0.93]]}}, "density": {"method": "It's an input.", "g_per_cm3": 2.65}, "pressure": {"method": "The static pressure at that density, in r²SCAN+rVV10 by our DFT code.", "known_error": "It was within 1.5 GPa of VASP's in 19 films. It depends on the quench, and isn't a prediction of a deposited film's stress.", "gpa": 5.5}, "thermal_conductivity": {"method": "Calculated by the harmonic theory of Allen and Feldman, in r²SCAN+rVV10 without spin, by our plane-wave PAW DFT code. That relaxed the cell's atoms again at its volume, to 0.003 eV/Å, and found its force constants by perturbation theory, at 500 eV and the k-point (¼, ¼, ¼). They were interpolated to 4×4×4 wavevectors. The long-ranged forces of the Born charges are left out in this cell, where the filled and empty levels at that k-point, which may be a defect's, lie within 0.5 eV, and the levels there are smeared by 0.05 eV. A mode's diffusivity sums its couplings to the others by the heat flux, and we gave that sum's delta function a Gaussian's standard deviation of 2.4 meV, which is four spacings of the lower half of the modes. The modes have Bose–Einstein statistics, and the structure is frozen at every temperature. Anharmonicity, the long free paths of sound waves, any electrons' heat and a film's interfaces are left out.", "known_error": "It failed its check, and can read far too low. For 17 films of silicon nitride, silicon and carbon at room temperature, it gave a median 0.7 of the measured value, and 0.4 to 1.0 for eight in ten. It told them apart no better than one constant does. Hydrogenated silicon came out at a third of the measured value, and a bulk diamond-like carbon at under a tenth. Three carbon films read 0.8 to 1.5 at room temperature, and 0.4 to 0.9 at 100 K.", "cautions": ["Some of these results are doubtful; see the notes after them."], "at_300_k_w_per_m_k": 1.38, "along_x_y_and_z_at_300_k_w_per_m_k": [1.63, 1.1, 1.41], "by_temperature_w_per_m_k": {"100 K": 0.376, "150 K": 0.671, "200 K": 0.946, "250 K": 1.18, "300 K": 1.38, "400 K": 1.67, "500 K": 1.85, "600 K": 1.97}, "notes_on_the_results": {"cautions": ["In this cell, halving or doubling the Gaussian changes the value at 100 K by 19%."]}}, "notes_on_the_results": {"remarks": ["1 of the 6 melts ended with crystallites or stacked layers, and is left out."]}, "run_times": ["r²SCAN+rVV10 relaxation, perturbation theory and Allen–Feldman sums in our DFT code (110 atoms): 458 s on 16 vCPUs (AMD EPYC)."]}